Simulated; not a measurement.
{"formula": "Sr3Ga2N4", "space_group": "Pnna", "property": "refractive index and optical absorption", "method": {"name": "r²SCAN by independent particles, moved to HSE06's gap, without excitons, local fields, phonons or spin–orbit coupling", "program": "dft", "known_error": "In our tests on 54 crystals with direct gaps over 1.2 eV, it missed the refractive index measured below the gap by 3% on average, while Abbe numbers were about a quarter too high, and absorption near the edge was often only half the measured."}, "notes": ["The onsets share the error of HSE06's gap. In our tests on 150 semiconductors to which it gave 1 to 4 eV, HSE06 missed the measured gap by 0.3 eV on average, and was up to about 1 eV too narrow in ionic ones.", "The remaining notes are on the crystal's structure and ground state.", "The gap in r²SCAN is typically 20 to 30% too narrow, by our tests."], "caution": "The crystal's structure or ground state is in some doubt; see the notes after the results.", "structure": {"cell": {"a": 5.943, "b": 10.257, "c": 9.535}, "sites": [["Sr", "4c", 0.25, 0, 0.0959], ["Sr", "8e", 0.1093, 0.1545, 0.4126], ["Ga", "4c", 0.25, 0, 0.7704], ["Ga", "4d", 0.6612, 0.25, 0.25], ["N", "8e", 0.0079, 0.0955, 0.6684], ["N", "8e", 0.1254, 0.6469, 0.6245]], "relaxed_in": "r²SCAN", "starting_structure": "a measured one from the Crystallography Open Database"}, "values": {"refractive_index_at_long_wavelengths": 2.3, "electronic_permittivity": 5.28, "refractive_index_at_589_nm": 2.42, "refractive_index_at_589_nm_by_polarisation": {"along a": 2.41, "along b": 2.46, "along c": 2.38}, "birefringence_at_long_wavelengths": 0.082, "birefringence_at_589_nm": 0.08, "abbe_number": 13, "onset_of_direct_absorption_at_1_per_μm_eV": 2.87, "onset_above_band_gap_eV": 0.11, "onset_of_direct_absorption_at_10_per_μm_eV": 4.04, "direct_absorption_at_589_nm_per_μm": 0, "efficiency_of_an_ideal_solar_cell_0.5_μm_thick_by_direct_absorption_percent": 5.9}, "ground_state": {"method": "r²SCAN", "program": "dft", "energy_above_hull_meV_per_atom": 0, "magnetic_order": "none"}, "notes_on_the_results": {"notes": ["Every transition is moved up by 0.61 eV, which makes the least direct gap 2.76 eV, as in HSE06. That is also its band gap.", "The transition across r²SCAN's least direct gap, at Γ, is weak: its Kane energy 2|p|²/m is 0.09 eV, as a mean over polarisations (0.00 along a, 0.28 along b and 0.00 along c). The first transition at that point whose mean Kane energy is 1 eV or more lies 0.06 eV higher.", "Some polarisation reaches 1 per μm at 2.82 eV, and at 3.13 eV all of them do, a spread of 0.31 eV. By axis, it is first reached at 2.98 eV along a, 3.13 eV along b and 2.82 eV along c.", "Up to 10 eV, the mean ε₂, smoothed, has a peak of 7.6 at 5.9 eV.", "Sunlight (AM1.5G) offers 3.5 mA/cm² above the band gap of 2.76 eV, of which a film 500 nm thick on a mirror, with no reflection at its front, absorbs 2.6. With only the radiative loss of a perfect absorber with that gap, a film's efficiency would be 5.9%.", "The remaining notes are on the crystal's structure and ground state.", "Learned potentials relaxed some other structures of this formula and put them higher, and DFT didn't calculate them, so one may still be lower."]}, "run_times": {"this_property": ["HSE06 single point with band energies (36 atoms, 16 k-points, bands at 1 k-point): 31 s on 32 vCPUs (AMD EPYC).", "r²SCAN single point with independent-particle optics, 2 runs (36 atoms, 45 k-points): 23 s (1 k-point for the optics, 114 empty bands) and 5.9 min (179 empty bands) on 16 vCPUs (AMD EPYC).", "Together these used 2.0 vCPU-hours."]}}